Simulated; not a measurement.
{"property": "migration barrier, by several methods", "host": "Al2O3", "host_structure": "corundum", "defect": "interstitial S", "charge": -2, "unpaired_electrons": 0, "definition": "The highest point of the lowest path that was found on which the guest can travel without end in at least one direction, counted from the defect's lowest form (a form is a relaxed local minimum), at a fixed charge and spin. As for diffusion in equilibrium, the path needn't pass through that form, though a guest that starts there has to get out of it first. The guest may take a host atom's site while that atom stays beside it (within 3.3 Å for the lowest form, unless the path has a lower one, and about 4.7 Å on the way, or 0.3 Å more in the larger cell). It leaves out the energy to form the defect, and any trapping at others. That path is r²SCAN's, for travel in all three dimensions. A rough first look in r²SCAN tried the charges +2, 0 and −2. This one was taken as the lowest of those over part of the gap. It needn't be the stable one at a given Fermi level.", "in_every_method": "The structures are r²SCAN's, in fixed supercells on the host's r²SCAN lattice, and the other methods' values are at those. A method shares the doubts of those that it builds on. There is no zero-point, thermal or spin–orbit term, and the two functionals have no added dispersion term. The values are for supercells with no spin polarisation, and a state with opposite moments on two parts of the defect can be lower. A charged cell has a uniform background, and no correction, which would nearly cancel in a barrier.", "check_against_measurements": "The only measured barriers of interstitials in oxides were of H, Li and He in TiO₂, SnO₂ and In₂O₃. The methods agreed far better with each other than with those. The search can miss a lower form or path, which no later method would mend, and a measured barrier can include trapping or be along a harder direction.", "methods": [{"method": "r²SCAN", "program": "dft", "how": "Plane-wave PAW DFT, on the host's r²SCAN lattice, with the supercell fixed and all atoms free. Forms were relaxed from many starts and joined by climbing-image elastic bands, in r²SCAN at 420 eV, in 80 sites with one mean-value k-point. The search then went on from its low forms and hops in 270 sites with the Γ point. In all it took 113 relaxations and 83 bands in r²SCAN. r²SCAN's barrier is from single points on the deciding structures, at 520 eV with one mean-value k-point. Those runs were made earlier, and aren't among the times below.", "known_error": "It missed 5 measured barriers in oxides by 0.42 eV on average (at worst 1.16 too low).", "barrier_eV": 2.41}, {"method": "HSE06", "program": "dft", "how": "r²SCAN's value, plus the change from r²SCAN to HSE06 in self-consistent single points, in 80 sites at 520 eV with one mean-value k-point.", "known_error": "It missed 5 measured barriers in oxides by 0.44 eV on average (at worst 1.17 too low).", "barrier_eV": 2.34}, {"method": "RPA+ on r²SCAN's orbitals", "program": "dft", "how": "r²SCAN's value, plus the change from r²SCAN to exact exchange with random-phase correlation and a local short-range correction, evaluated once on r²SCAN's orbitals. That is for the whole cell of 80 sites at 500 eV, without the cores' correlation, at the one k-point (½, ½, 0).", "known_error": "It missed 5 measured barriers in oxides by 0.47 eV on average (at worst 1.16 too low). Another k-point moved its change by up to 0.24 eV in a test with a small gap, and by 0.03 or less in four others.", "barrier_eV": 2.36, "each_run_with_its_scf": ["5.2 minutes on 32 vCPUs, with 14 GiB", "4.8 minutes on 32 vCPUs, with 14 GiB"]}, {"method": "RPA+ on HSE06's orbitals", "program": "dft", "how": "HSE06's value, plus the change from HSE06 to exact exchange with random-phase correlation and a local short-range correction, evaluated once on HSE06's orbitals. That is for the whole cell of 80 sites at 500 eV, without the cores' correlation, at the one k-point (½, ½, 0).", "known_error": "It missed 5 measured barriers in oxides by 0.47 eV on average (at worst 1.16 too low). Other k-points moved its change by up to 0.05 eV in five hops in Si and Ge.", "barrier_eV": 2.36, "each_run_with_its_scf": ["11.6 minutes on 32 vCPUs, with 20 GiB", "7.7 minutes on 32 vCPUs, with 20 GiB"]}, {"method": "CCSD(T) embedded in RPA+", "program": "dft", "how": "The value in RPA+ on HSE06's orbitals, plus the change when coupled cluster with singles, doubles and perturbative triples replaces it for 80 electrons on and around 1 S, 9 O and 11 Al, in the same cell and at the same k-point. It keeps about 8 to 11 virtual natural orbitals for each occupied one, with an MP2 correction for more. The rest of the crystal stays in RPA+.", "known_error": "It missed 5 measured barriers in oxides by 0.46 eV on average (at worst 1.13 too low). A larger region or more virtual orbitals moved it by up to 0.03 eV in five simple closed-shell hops.", "barrier_eV": 2.39, "each_run_with_its_scf_and_rpa": ["64.9 minutes on 32 vCPUs, with 43 GiB", "58.1 minutes on 32 vCPUs, with 42 GiB"]}], "warnings_in_those_runs": {"correlation_precision": "With these settings, the correlated method runs partly below double precision."}, "structures": {"about": "r²SCAN's places in the smaller cell, in Å, of the atoms near the change, at the minimum and then at the saddle, where like atoms are paired by nearness. The saddle needn't lie beside the minimum, so the arrows needn't show a single hop, and an atom's periodic image may be nearer to the guest than the place that is shown. A star marks CCSD(T)'s region.", "unit_cell_ang": [[4.759, 0.0, 0.0], [-2.379, 4.121, 0.0], [0.0, 0.0, 12.995]], "supercell_ang": [[4.759, 8.242, 0.0], [-4.759, 8.242, 0.0], [0.0, -5.495, 8.663]], "atoms": ["S* 0.00 0.00 0.00 → 1.03 0.27 -0.87", "O* -1.57 -0.07 2.25 → -0.30 -0.55 0.91", "O* -2.37 1.78 0.90 → -1.77 0.05 2.38", "O* -2.47 0.77 -1.05 → -2.05 1.26 -0.01", "Al* -3.03 -0.10 3.44 → -3.06 -0.05 3.61", "Al* -2.93 2.57 -0.64 → -3.00 2.67 -0.82", "Al* -0.64 -1.44 3.02 → -0.56 -1.33 2.65", "Al* -0.67 1.47 1.52 → -0.66 1.24 1.36", "Al* -0.70 -1.71 -1.05 → -0.66 -1.39 -0.68", "Al* -0.77 1.18 -1.67 → -0.70 1.39 -1.53", "Al* -2.88 0.02 0.60 → -3.03 -0.07 0.91", "Al* -3.03 0.02 -2.76 → -3.04 -0.08 -2.99", "Al* 1.91 -0.08 0.94 → 1.85 -0.16 1.02", "O* -1.24 -0.41 -2.44 → -1.42 -0.21 -2.17", "Al* -2.97 2.61 2.86 → -3.02 2.68 3.03", "O* -1.21 2.95 2.40 → -1.36 2.77 2.17", "O* -4.07 1.50 -2.43 → -3.75 1.40 -2.14", "Al* 1.75 -0.09 -3.06 → 1.69 -0.04 -3.00", "O* 1.04 -1.35 2.21 → 1.28 -1.42 2.32", "O* -3.97 1.15 2.42 → -3.78 1.22 2.18", "O* 0.97 1.42 -2.21 → 0.64 1.59 -2.74", "O 2.67 1.32 0.03 → 2.87 1.45 0.15", "O -1.57 2.71 -2.17 → -1.63 2.75 -2.18", "O -3.73 -1.34 2.16 → -3.78 -1.37 2.17", "O 0.87 -1.56 -2.24 → 0.84 -1.68 -2.39", "Al 1.64 2.65 -0.79 → 1.75 2.64 -0.77", "O -2.30 -1.65 -0.04 → -2.38 -1.57 -0.01", "O -2.26 1.41 4.31 → -2.30 1.49 4.36", "O 0.07 2.66 0.12 → 0.07 2.61 0.01", "O 1.03 1.21 2.24 → 1.04 1.19 2.19", "O -2.11 -1.45 4.35 → -2.21 -1.41 4.42", "O 0.28 -2.90 -0.03 → 0.33 -2.85 -0.01", "O -4.69 0.05 0.02 → -4.64 0.03 0.01", "O -2.26 4.19 0.01 → -2.27 4.13 0.01", "O -4.69 2.55 0.00 → -4.58 2.60 0.04", "O 2.49 -1.57 0.02 → 2.59 -1.65 0.08", "O 0.09 -0.19 4.36 → 0.08 -0.10 4.30", "O 3.35 -0.20 -2.13 → 3.45 -0.17 -2.17", "O -1.33 -2.92 2.16 → -1.38 -2.90 2.10", "O -3.95 -1.45 -2.13 → -3.94 -1.45 -2.17", "Al -0.61 4.12 0.94 → -0.63 4.03 0.85", "O -3.91 4.04 2.15 → -3.93 4.07 2.17", "Al -5.46 1.34 -1.33 → -5.38 1.30 -1.26", "Al -5.37 1.31 1.35 → -5.36 1.36 1.39", "Al -3.06 2.70 -3.45 → -3.06 2.70 -3.47", "Al 1.75 -2.82 1.31 → 1.81 -2.87 1.32", "Al -3.00 -2.79 1.35 → -3.04 -2.82 1.31", "Al 1.77 -2.87 -1.33 → 1.73 -2.85 -1.35", "O -2.25 1.20 -4.26 → -2.29 1.22 -4.31", "Al -0.62 1.31 5.19 → -0.66 1.34 5.19"]}, "run_times": ["r²SCAN single point, in the DFT code, 2 runs (81 atoms): 7 s each on 16 vCPUs (AMD EPYC).", "HSE06 single point, in the DFT code, 2 runs (81 atoms): 22 to 25 s each on 16 vCPUs (AMD EPYC).", "RPA+ single point on r²SCAN's orbitals, in the DFT code, 2 runs (81 atoms): 290 to 316 s each on 32 vCPUs (AMD EPYC).", "RPA+ single point on HSE06's orbitals, in the DFT code, 2 runs (81 atoms): 465 to 694 s each on 32 vCPUs (AMD EPYC, Intel Xeon).", "CCSD(T) within RPA+ single point on HSE06's orbitals, in the DFT code, 2 runs (81 atoms): 3,486 to 3,897 s each on 32 vCPUs (AMD EPYC)."]}